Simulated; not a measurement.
{"formula": "ZnTa2O6", "space_group": "P4_2/mnm", "property": "quasiparticle band gap", "method": {"name": "G₀W₀ from r²SCAN with the DFT code's correction for the incomplete basis and the self-energy's off-diagonal terms, without phonons or spin–orbit coupling, but for the values that name the coupling", "program": "The DFT code, with the basis correction and the off-diagonal terms from", "known_error": "In our tests on 8 compounds of Zn, G₀W₀ from r²SCAN with the basis correction and the self-energy's diagonal alone missed 4 measured band gaps by 0.3 eV on average (by 11% in the median) and by 0.6 at worst, and was too wide in 3 and too narrow in 1. It lay from 0.13 eV below to 1.20 eV above the 4 measured optical gaps, which excitons can lower, and differed from them by 18% in the median. Spin–orbit coupling was included in those tests. This record also has the off-diagonal terms, which usually narrow the gaps of Zn's oxides. With them and with spin–orbit coupling, in 3 compounds of Zn, G₀W₀ from r²SCAN missed 3 measured band gaps by 0.2 eV on average (by 9% in the median) and by 0.3 at worst, and was too wide in 2 and too narrow in 1."}, "notes": ["For the gap with spin–orbit coupling, each band edge is moved as the coupling moves it in r²SCAN.", "Excitons absorb light below this gap: by some tens of meV in a covalent semiconductor, by up to several tenths of an eV in an oxide, and by 1 to 4 eV where molecular ions or separate groups, such as NO₂⁻ or VO₄³⁻, hold them.", "Coordinates of k are in the reciprocal axes of the conventional cell."], "caution": "Some of these results are doubtful; see the notes after them.", "structure": {"cell": {"a": 4.739, "c": 9.188}, "sites": [["Zn", "2a", 0, 0, 0], ["Ta", "4e", 0, 0, 0.332], ["O", "4f", 0.3109, 0.3109, 0], ["O", "8j", 0.2957, 0.2957, 0.323]], "relaxed_in": "r²SCAN", "starting_structure": "a calculated one from the Materials Cloud three-dimensional crystals database, as copied in the data set Massive Atomic Diversity"}, "values": {"band_gap_eV": 4.66, "gap_type": "direct, or nearly so", "valence_top_at": "Γ", "conduction_bottom_at": "Γ", "least_direct_gap_eV": 4.66, "numerical_error_eV": 0.25, "quasiparticle_weight_at_valence_top": 0.75, "quasiparticle_weight_at_conduction_bottom": 0.8, "gap_between_the_same_states_in_r²SCAN_eV": 3.46, "gap_between_the_same_states_with_bare_exchange_eV": 13.6, "band_gap_with_spin_orbit_eV": 4.64, "least_direct_gap_with_spin_orbit_eV": 4.64}, "measured": ["Measured on ZnTa2O6 (Pbcn): band gap 4.36 eV."], "ground_state": {"method": "r²SCAN", "program": "dft", "energy_above_hull_meV_per_atom": 7, "band_gap_eV": 3.45, "band_gap_with_spin_orbit_eV": 3.43, "magnetic_order": "none"}, "notes_on_the_results": {"notes": ["Other k-points, in another valley or along a flat band, lie so near an edge in energy that whether the gap is direct is too close to tell. Taken at face value, the conduction band is 0.01 eV higher at a point near k = (0.29, 0, 0) than at Γ.", "On 32 k-points, with the screening and the empty bands cut off at 100 eV, G₀W₀'s gap is an unconverged 4.42 eV between the two states that form the edges with the basis correction, but before the bands mix. Extrapolating the mesh, from 18 and 32 points, changes that by +0.01 eV. The DFT code's own correction for the incomplete basis, taken from two further runs on that finer mesh, one without it and one with it and with the program's own choice of bands and screening cutoff, changes it by +0.22 eV. The self-energy's off-diagonal terms, which let the bands mix, are from one more run on that mesh, and change the gap by +0.01 eV. The numerical error is about ±0.25 eV, mostly from the basis. The basis's share of that error isn't measured for this crystal, but is taken as 40% of the correction, and at least 0.25 eV. That of the mixing isn't estimated, and is left out.", "Where r²SCAN mixes Zn's filled 3d levels into the valence top, the off-diagonal terms can undo part of that and raise the top, though no second code has checked by how much.", "The weights Z, the gaps between the same states and any remark on the bands' order are for the states before they mix.", "The compact d levels of Zn converge very slowly with the basis in GW, so where they form a band edge, the gap rests on the DFT code's correction for that basis, and may be off by a few tenths of an eV. Its accuracy isn't established for Zn, where the error may be larger.", "Spin–orbit coupling changes r²SCAN's gap by under 0.02 eV.", "The quasiparticle equation is linearised, but for the off-diagonal terms' effect, which is the difference between its roots with and without them. The weights Z are from the runs without the basis correction.", "The DFT code gives the quasiparticle levels and their correction for the basis, and our own scripts extrapolate them in k-points and interpolate them onto a denser mesh of k-points.", "The remaining notes are on the crystal's structure and ground state.", "The crystal lies 7 meV per atom above another structure of this formula, a measured one (COD 2002311) in space group Pbcn."]}, "run_times": {"this_property": ["G₀W₀@r²SCAN quasiparticle energies with their ground state, 2 runs (18 atoms, 543 bands, 100 eV screening cutoff): 29 s (18 k-points) and 71 s (32 k-points) on 4 vCPUs (AMD EPYC).", "r²SCAN single point with band energies (18 atoms, 75 k-points, bands at 8 k-points): 9 s on 4 vCPUs (AMD EPYC).", "G₀W₀@r²SCAN quasiparticle energies without the basis correction, with their ground state (18 atoms, 32 k-points, 543 bands, 100 eV screening cutoff): 2.6 min on 4 vCPUs (Intel Xeon).", "G₀W₀@r²SCAN quasiparticle energies with the basis correction, with their ground state (18 atoms, 32 k-points, 393 bands, 101 eV screening cutoff): 3.8 min on 4 vCPUs (Intel Xeon).", "G₀W₀@r²SCAN quasiparticle energies with the basis correction and off-diagonal terms, with their ground state (18 atoms, 32 k-points, 393 bands, 101 eV screening cutoff): 3.7 min on 4 vCPUs (Intel Xeon).", "r²SCAN+SOC single point with band energies (18 atoms, 75 k-points, with a search for the band edges over many further k-points): 11 s on 16 vCPUs (AMD EPYC).", "Together these used 51 vCPU-minutes."]}}